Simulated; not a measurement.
{"material": "amorphous Sc₂O₃", "defect": "Ti in place of Sc", "method": "These results are calculated by density functional theory, in the hybrid HSE06 unless a key names another functional. The film is modelled by 6 periodic cells, with no surface, which were chosen from 11 for a low energy and a wide gap. First the learned potential PET-MAD-S 1.6 quenched them from the melt at about 300 K/ps, with springs to keep hot anions from pairing. r²SCAN then aged each by keeping whichever of over 100 local disturbances lowered it, and r²SCAN+rVV10 relaxed it to zero stress. Plain r²SCAN then relaxed its atoms once more. Each site is a random Sc atom of a cell. The film only relaxes about the defect, and isn't melted or annealed with it, so an impurity that was there during growth may be bonded otherwise. Our plane-wave PAW DFT code relaxed each charge at fixed volume and spin, first in r²SCAN (500 eV) from distorted starts and from the neighbouring charges' structures, and then in HSE06 (450 eV) from the best of those, at Γ. Spin–orbit coupling and zero-point motion are left out. Charged cells have Kumagai and Oba's correction, and vertical levels that of Gake et al., both in our own code, with the film's dielectric constants from perturbation theory in r²SCAN, at Γ in one to three of its cells.", "known_error": "In our tests, mostly on vacancies, H and main-group guests in oxides and nitrides, a site's thermodynamic level in HSE06 moved by 0.05 eV in VASP at the same structures (root mean square), by 0.2 in a cell four times as large, and by 0.2 with 60% more starts, which moved a mean of six sites by 0.1. Most hardly moved, and a few by 1 eV or more. Those starts moved HSE06's vertical levels by 0.4 eV, and formation energies in both HSE06 and r²SCAN by 0.2, apart from two sites in Si₃N₄. Where we compared them, HSE06's gaps of such cells lay from about 1.5 eV under measured ones (SiO₂ and AlN) to about 1 over (Nb₂O₅), so whether a level near an edge is in a real film's gap isn't settled.", "check_against_measurements": "In HSE06, eleven vertical levels in amorphous oxides were 0.9 eV from measured absorption, photoemission and detrapping energies (root mean square), which misses our bar of 0.6, though an absorption also has the attraction that these leave out. The error in a change was 1.2 eV, against 2.1 for predicting none. HSE06's thermodynamic levels in two silicate glasses failed against redox potentials in melts: under 80% of pairs were in order, and changes were worse than predicting none. A melt compensates each charge and these cells don't, and the errors follow the defect's charge, by about 1 eV for each unit.", "definitions": "A level is the Fermi level at which two relaxed charges are equal in energy, whatever barrier lies between them. A vertical level keeps the atoms of its first charge, and has no attraction between electron and hole. Each method's edges are its own highest filled and lowest empty levels of the same cell with nothing added. They can be tail states, and they and the film's own traps can lie on the miscoordinated atoms that a fast quench leaves. U is the level at which a charge gains an electron less that at which it loses one. It is given only at sites where every carrier is on or beside the defect, and the spin on the Ti changes in both steps with no bond between anions made or broken, so its mean needn't be the difference of the mean levels. A carrier counts as spread if under about half of it lies in a sphere of 15 atoms' volume. So small a cell can't hold a shallow, hydrogen-like state. A state with no unpaired electron is spin-restricted. Each method has its own state of each charge, which is the lowest that it found, except that one with a spread carrier has to be 0.7 eV lower to count, and one with a carrier trapped elsewhere 0.5 eV. Charges that weren't tried can be lower, as the film itself can trap further carriers. A bond is any contact within 0.45 Å of the covalent radii's sum that no third atom bridges at over 80°. Formation energies have the Fermi level at the method's own valence edge, and exchange atoms with ω-Ti and hcp Sc. They leave out what the glass itself gained, where undoing the defect shows a gain. If the Ti held all the change, its formal valence would be the charge plus 3. An atom's spin or share is that in its Voronoi cell.", "charges_tried": ["+1", "0", "−1"], "site": "5 of 6", "place_angstrom": [1.88, 3.52, 9.44], "bonds_of_the_Sc_that_was_there_in_r2scan": "O at 1.99, O at 2.05, O at 2.08, O at 2.10, O at 2.12, O at 2.46 Å", "the_host_cells_atoms_by_number_of_bonds_in_r2scan": {"O": {"3": 8, "4": 53, "5": 2}, "Sc": {"5": 11, "6": 26, "7": 5}}, "structure_before_relaxing_made_from_the_r2scan_host": {"lattice_angstrom": [[10.518, -0.123, 0.108], [-0.118, 10.982, 0.083], [0.105, 0.084, 10.846]], "positions_angstrom": {"O1": [6.5, -0.03, 3.46], "O2": [6.84, 2.67, 5.05], "O3": [3.23, 4.29, 2.77], "O4": [3.95, -0.95, 3.33], "O5": [5.04, 7.86, 0.3], "O6": [5.99, 0.11, 6.39], "O7": [1.18, 1.28, 5.27], "O8": [9.23, 2.09, 10.16], "O9": [8.89, 8.97, 6.63], "O10": [5.4, 5.91, -1.46], "O11": [10.9, 10.58, 10.19], "O12": [6.25, -0.32, 0.74], "O13": [9.0, -0.37, 1.39], "O14": [6.27, 8.39, 5.98], "O15": [8.16, 3.49, 7.5], "O16": [5.26, 9.25, 8.31], "O17": [3.16, 1.71, 8.37], "O18": [5.86, 2.42, 2.44], "O19": [6.55, 3.13, 10.33], "O20": [8.63, 0.66, 7.03], "O21": [10.67, 5.75, 2.15], "O22": [0.53, 10.8, 7.45], "O23": [5.48, 3.18, 7.77], "O24": [0.5, 2.74, 8.07], "O25": [7.52, 6.22, 3.82], "O26": [0.6, 2.98, 2.21], "O27": [2.74, 4.35, 7.74], "O28": [1.46, 2.12, 10.8], "O29": [7.48, 7.95, 8.78], "O30": [11.72, 0.1, 1.99], "O31": [9.42, 0.78, 4.06], "O32": [5.35, 4.83, 4.64], "O33": [3.49, 9.95, 0.95], "O34": [5.79, 8.33, 3.07], "O35": [3.35, 1.62, 3.09], "O36": [3.02, 10.1, 9.26], "O37": [5.55, 5.5, 1.45], "O38": [8.7, 8.67, 3.5], "O39": [9.23, 3.96, 4.58], "O40": [8.34, 5.58, 9.3], "O41": [8.46, 2.61, 1.83], "O42": [0.13, 5.57, 7.64], "O43": [3.38, 10.1, 5.92], "O44": [1.27, 3.91, 5.24], "O45": [11.55, 6.57, 4.77], "O46": [8.19, 5.34, 1.13], "O47": [3.52, 7.18, 3.81], "O48": [-0.1, 8.02, 9.47], "O49": [8.73, 6.26, 6.18], "O50": [6.28, 5.56, 6.9], "O51": [2.6, 6.85, 1.38], "O52": [7.87, 8.06, 0.92], "O53": [2.52, 6.78, 9.68], "O54": [5.7, 11.73, 9.17], "O55": [8.25, 10.55, 9.48], "O56": [1.39, 8.05, 7.1], "O57": [3.48, 4.03, 10.62], "O58": [3.83, 2.79, 5.69], "O59": [3.76, 6.68, 6.73], "O60": [0.93, 9.63, 4.45], "O61": [-0.04, 8.36, 1.3], "O62": [3.76, 12.43, 0.53], "O63": [0.44, 4.79, 10.35], "Sc64": [4.93, 9.73, 10.27], "Sc65": [2.27, 8.16, 5.33], "Sc66": [4.77, 0.51, 2.03], "Sc67": [1.0, 6.9, 11.03], "Sc68": [4.08, 6.03, 10.86], "Sc69": [-0.15, 9.83, 2.69], "Sc70": [2.46, 0.13, 4.19], "Sc71": [1.27, 9.39, 8.56], "Sc72": [10.0, 0.84, 8.66], "Sc73": [7.03, 6.83, 10.56], "Sc74": [2.06, 2.59, 6.62], "Sc75": [2.07, 5.88, 3.12], "Sc76": [4.53, 3.13, 3.89], "Sc77": [4.14, 10.96, 7.67], "Sc78": [3.9, 8.4, 2.1], "Sc79": [8.91, 6.89, 2.31], "Sc80": [9.2, 7.08, 8.05], "Sc81": [5.51, 6.31, 3.33], "Sc82": [9.27, 9.21, -0.13], "Sc83": [2.1, 6.3, 7.84], "Sc84": [7.44, 4.71, 5.33], "Sc85": [7.19, 9.55, 2.24], "Sc86": [7.39, 1.07, 10.39], "Sc87": [6.74, 4.52, 8.58], "Sc88": [9.63, 4.0, 8.81], "Sc89": [10.09, -0.31, 5.8], "Sc90": [7.99, 7.82, 5.19], "Sc91": [4.67, 2.43, 9.55], "Sc92": [5.48, 7.33, 7.62], "Sc93": [4.44, 4.57, 6.56], "Sc94": [2.24, 11.23, 10.89], "Sc95": [7.3, 9.84, 7.71], "Sc96": [10.63, 2.53, 4.25], "Sc97": [6.94, 1.9, 6.86], "Sc98": [2.62, 2.8, 1.51], "Sc99": [7.62, 1.66, 3.51], "Sc100": [6.74, 3.82, 1.28], "Sc101": [9.84, 4.16, 1.33], "Sc102": [5.27, 9.84, 4.9], "Sc103": [-0.06, 5.33, 5.59], "Sc104": [-0.33, 1.41, 0.99], "Ti105": [1.88, 3.52, 9.44]}}, "gap_in_hse06_ev": 5.32, "gap_in_r2scan_ev": 4.04, "levels": [{"charges": "+1/0", "above_valence_edge_in_hse06_ev": 3.43, "below_conduction_edge_in_hse06_ev": 1.89, "above_valence_edge_in_r2scan_ev": 2.85}, {"charges": "0/−1", "above_valence_edge_in_hse06_ev": 4.62, "below_conduction_edge_in_hse06_ev": 0.7, "above_valence_edge_in_r2scan_ev": 3.79}], "vertical_levels": [{"from_charge": "+1", "to_charge": "0", "above_valence_edge_in_hse06_ev": 4.78, "below_conduction_edge_in_hse06_ev": 0.54}, {"from_charge": "0", "to_charge": "+1", "above_valence_edge_in_hse06_ev": 2.13, "below_conduction_edge_in_hse06_ev": 3.19}, {"from_charge": "−1", "to_charge": "0", "above_valence_edge_in_hse06_ev": 3.58, "below_conduction_edge_in_hse06_ev": 1.74}], "u_by_charge_in_hse06_ev": {"0": 1.19}, "states_in_hse06": [{"charge": "+1", "unpaired_electrons": 0, "lowest_of_the_charges_tried_at_fermi_levels": "below 3.43 eV", "formation_energy_in_r2scan_ev": -1.44, "correction_included_in_hse06_ev": 0.07, "bonds_of_the_added_Ti": "O at 1.86, O at 1.88, O at 1.91, O at 1.99, O at 2.00, O at 2.30 Å", "unpaired_electrons_tried_in_either_method": [0], "starts": {"HSE06": 1, "r²SCAN": 7}, "largest_force_ev_per_angstrom": 0.006, "relaxed_positions_of_atoms_that_moved_over_0.15_angstrom": {"O15": [8.21, 3.36, 7.67], "O17": [3.02, 1.89, 8.66], "O59": [3.83, 6.54, 6.84], "Sc77": [4.25, 10.84, 7.65], "Ti105": [2.02, 3.28, 9.39]}}, {"charge": "0", "unpaired_electrons": 1, "carriers": "on or beside the defect", "lowest_of_the_charges_tried_at_fermi_levels": "above 3.43 eV and below 4.62 eV", "formation_energy_in_r2scan_ev": 1.4, "bonds_of_the_added_Ti": "O at 1.91, O at 1.98, O at 2.06, O at 2.06, O at 2.22, O at 2.25 Å", "atoms_with_most_spin": [{"atom": "Ti105", "spin": 0.82}], "unpaired_electrons_tried_in_either_method": [1], "starts": {"HSE06": 1, "r²SCAN": 8}, "largest_force_ev_per_angstrom": 0.02, "relaxed_positions_of_atoms_that_moved_over_0.15_angstrom": {"O15": [8.2, 3.4, 7.63], "Ti105": [1.93, 3.38, 9.39]}}, {"charge": "−1", "unpaired_electrons": 2, "carriers": "on or beside the defect", "lowest_of_the_charges_tried_at_fermi_levels": "above 4.62 eV", "formation_energy_in_r2scan_ev": 5.19, "correction_included_in_hse06_ev": 0.09, "bonds_of_the_added_Ti": "O at 2.02, O at 2.08, O at 2.08, O at 2.08, O at 2.36, O at 2.40 Å", "atoms_with_most_spin": [{"atom": "Ti105", "spin": 1.48}], "other_minima": [{"uncorrected_energy_over_this_in_hse06_ev": 0.29, "unpaired_electrons": 0}], "unpaired_electrons_tried_in_either_method": [0, 2], "starts": {"HSE06": 2, "r²SCAN": 10}, "largest_force_ev_per_angstrom": 0.009, "relaxed_positions_of_atoms_that_moved_over_0.15_angstrom": {"O15": [8.21, 3.38, 7.67], "Sc88": [9.77, 3.98, 8.92], "Ti105": [1.95, 3.38, 9.35]}}]}